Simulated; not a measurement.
{"formula": "Rb2CeY2S6", "space_group": "C2/m", "property": "relaxed structure and formation energy", "method": {"name": "r²SCAN+rVV10", "program": "dft", "known_error": "On compounds with a large volume per atom in our tests, it missed measured formation enthalpies by 0.06 eV per atom and volumes by 1.7% on average. Its competing phases and elements may have used any of our builds. Put on one zero, their energies agreed within 0.13 meV per atom in nine of ten, but about one magnetic run in fifty ended in another state."}, "notes": ["A learned potential took the relaxation's first steps, and DFT finished it. No distortion of lower symmetry was looked for, except any that an order of spins or orbitals brings, so the crystal may be unstable against one.", "The hull is built from a list of measured and predicted phases of these elements, in the same method. Most of those were relaxed by a learned potential and then loosely by DFT, which in a few left the potential's cell as it was.", "In our tests the cohesive energies of 22 transition metals missed by 0.4 eV per atom on average, and a compound carries its elements' errors in proportion.", "A label such as S1 counts that element's sites, in the structure's order.", "The formation energy is relative to bcc Rb, fcc Ce, hcp Y (ferromagnetic in r²SCAN+rVV10, unlike the real metal; the moments lower that metal by about 40 meV per Y atom) and orthorhombic S₈.", "Our list of phases has no other structure of this formula, so none was compared.", "r²SCAN leaves the 4f electron of trivalent Ce at the Fermi level, which can make an insulator a metal. A partly filled 4f shell has several states in r²SCAN, and a calculation can end in one that is up to 0.1 eV per atom above the lowest.", "The gap in r²SCAN+rVV10 is typically 20 to 30% too narrow, by our tests."], "caution": "Some of these results are doubtful; see the notes after them.", "values": {"formation_energy_eV_per_atom": -2.127, "energy_above_hull_meV_per_atom": 29, "cohesive_energy_eV_per_atom": 5.14, "band_gap_eV": 1.5, "gap_is_direct": true, "least_direct_gap_eV": 1.5, "density_g_per_cm3": 3.48, "volume_Å3_per_atom": 29.53, "magnetic_order": "none", "dimensions_of_bonding": 3, "is_polar": false, "nearest_neighbours_Å": {"Ce–S": 2.73, "Y–S": 2.74, "Rb–S": 3.33}, "neighbours": {"Rb": "6 S (2 at 3.33 and 4 at 3.34 Å)", "Ce": "6 S (2 at 2.73 and 4 at 2.74 Å) [CeS₆ octahedron, angles 86 to 94°]", "Y": "6 S (2 at 2.74 and 4 at 2.75 Å) [YS₆ octahedron, angles 85 to 95°]", "S1": "1 Ce at 2.73 Å, 2 Y at 2.75 Å and 2 Rb at 3.34 Å", "S2": "1 Ce at 2.74 Å, 2 Y at 2.74 and 2.75 Å and 2 Rb at 3.33 and 3.34 Å"}, "lowest_mixture_of_other_formulas": [{"formula": "RbYS2", "space_group": "R-3m", "share_of_atoms": 0.67, "formation_energy_eV_per_atom": -2.182, "structure_is_from": "the Materials Project"}, {"formula": "Ce3S5", "space_group": "Pnma", "share_of_atoms": 0.153, "formation_energy_eV_per_atom": -2.321, "structure_is_by_analogy": true}, {"formula": "RbCe2S6", "space_group": "Immm", "share_of_atoms": 0.129, "formation_energy_eV_per_atom": -1.725, "structure_is_by_analogy": true}, {"formula": "CeY3S6", "space_group": "P2_1/m", "share_of_atoms": 0.048, "formation_energy_eV_per_atom": -2.438, "structure_is_from": "the Materials Project"}], "energy_above_that_mixture_meV_per_atom": 29}, "structure": {"cell": {"a": 6.962, "b": 12.065, "c": 8.08, "beta": 106.86}, "sites": [["Rb", "4g", 0, 0.1679, 0], ["Ce", "2c", 0, 0, 0.5], ["Y", "4h", 0, 0.3338, 0.5], ["S", "4i", 0.2665, 0, 0.3107], ["S", "8j", 0.2286, 0.1664, 0.6891]], "relaxed_in": "r²SCAN+rVV10", "before_relaxation": {"source": "a calculated one from the Alexandria database", "space_group": "C2/m", "cell": {"a": 7.022, "b": 12.158, "c": 8.196, "beta": 106.74}, "sites": [["Rb", "4g", 0, 0.168, 0], ["Ce", "2c", 0, 0, 0.5], ["Y", "4h", 0, 0.3338, 0.5], ["S", "4i", 0.2669, 0, 0.3138], ["S", "8j", 0.2271, 0.1665, 0.6863]]}}, "notes_on_the_results": {"notes": ["Through its 6 S, Ce shares edges with 6 Y. Through its 6 S, Y shares edges with 3 Ce and 3 Y. That count leaves out Rb.", "The relaxed crystal is itself among the listed phases, one from Alexandria.", "No moments survive from a start with parallel spins.", "The band gap is direct, at the zone-boundary point k = (0, 1, 0). The valence bands are as high at Γ, to within 0.01 eV. The conduction bands are as low at the zone-boundary point k = (0.5, 0.5, −0.5), to within 0.01 eV. Here k is in the reciprocal axes of the conventional cell.", "Its Ce comes out tetravalent, with no moment, which is doubtful in a compound without N, O, F or Cl: in our tests Ce was trivalent in all 30 such compounds that had a gap and a measured structure, though most of their formulas ask for that. So the real crystal, if it exists, may have moments on Ce, and then a narrower gap or none, whatever the method's usual error."]}, "run_times": {"relaxation_and_ground_state": ["The learned potential PET-MAD, first guess at the structure, which DFT may not use (11 atoms): 11 s on 4 vCPUs (AMD EPYC).", "r²SCAN+rVV10 single point (11 atoms, 30 k-points, spin-polarised): 17 s on 4 vCPUs (Intel Xeon).", "r²SCAN+rVV10 single point (11 atoms, 108 k-points): 5 s on 16 vCPUs (AMD EPYC).", "r²SCAN+rVV10 relaxation (11 atoms, 30 k-points, 4 steps): 10 s on 16 vCPUs (Intel Xeon).", "r²SCAN+rVV10 single point with band energies, 2 runs (11 atoms, 30 k-points): 10 s (bands at 77 k-points) and 14 s (bands at 50 k-points) on 16 vCPUs (Intel Xeon).", "Together these used 12 vCPU-minutes."]}}